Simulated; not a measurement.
{"material": "amorphous Ti₀.₈Hf₀.₂O₂ on GaN", "family": "amorphous insulators on GaN and silicon carbide", "design": {"channel": "GaN", "host": "Ti", "guest": "Hf", "share": 0.2, "nitrogen": 0}, "what": "one periodic stack of amorphous Ti₀.₈Hf₀.₂O₂ and GaN(0001), with two interfaces", "formula": "Ga120Hf7Ti28H18N120O79", "method": "Quenched from the melt with the learned potential PET-MAD, and partly relaxed in r²SCAN with the channel's inner planes held. The barriers use this stack's line-up, HSE06 edges for the channel, and dielectric-dependent PBE0 edges for the vibrating glass. The channel is two mirrored halves, whose backs are capped with hydrogen and face each other across a gap.", "check_against_measurements": {"summary": "Barriers for holes were compared with 18 photoemission values from three groups, mostly of simple oxides on GaN. A change of insulator within one group's values was 0.63 eV off, against 1.03 eV for predicting no change, but among the metal oxides alone it was hardly better than predicting no change. Barriers for electrons failed the same check (1.6 eV off, no better than no change), and oxynitrides, the interface's own dipole and the other properties are unchecked.", "properties": {"barrier for holes": {"bar": "missed, with an error in a change of 0.63 eV, where 0.5 was allowed and predicting no change gives 1.03", "least_change_taken_as_resolved": "0.65 eV"}}, "failed": {"barrier for electrons": "an error in a change of 1.63 eV, against a bar of 0.50 and 1.60 for predicting no change"}}, "known_limit": "Against 12 measured cases on GaN and SiC, ten of this method's conduction edges were within about 0.8 eV, as often high as low. MgO's was about 3 eV too low, and that of an oxide of Al and Ti 1.5 eV too high. So a change in the barrier for electrons between insulators was no better than predicting none.", "caveats": ["By our own rule, a cell is partly crystallised if its cations' strongest Bragg peak is over half a perfect crystal's. Glassy ones have 0.15 to 0.4 of it, and some lie between.", "The hybrid's gaps of these glasses can miss those of real films by about 2 eV either way. Silica's is 9.9 eV against a measured 8.9 (Afanas'ev and Stesmans, 2000), and MgO's barriers on GaN are 2.3 eV for holes and 0.1 for electrons, against a measured 1.2 and 2.8 (Supardan and colleagues, 2019)."], "against_photoemission": "This very pair wasn't compared. In the check's TiO₂ on GaN, the insulator's conduction edge over the channel's valence edge is 0.53 eV above one group's measured value, and the barrier for holes is 0.34 eV above one group's measured value. This design may miss by another amount.", "quench_ps": 13.8, "partly_crystallised": false, "strongest_bragg_peak_of_the_cations": 0.312, "barriers_ev": {"electrons": 0.548, "holes": 1.102}, "r2scan_gap_at_one_k_point_ev": 2.314, "largest_force_left_ev_angstrom": 0.088, "structure_from_learned_potential": {"lattice_angstrom": [[9.567, 5.524, 0.0], [-9.567, 5.524, 0.0], [0.0, 0.0, 44.162]], "sites_fractional": [["Ga", 0.0004, 0.5036, 0.6378], ["Ga", 0.1636, 0.8336, 0.6359], ["Ga", 0.992, 0.9968, 0.6355], ["Ga", 0.1636, 0.3353, 0.6366], ["Ga", 0.3289, 0.6664, 0.632], ["Ga", 0.3217, 0.1608, 0.6368], ["Ga", 0.4977, 0.4996, 0.6326], ["Ga", 0.6621, 0.8318, 0.6344], ["Ga", 0.4958, 0.9996, 0.6349], ["Ga", 0.6556, 0.3273, 0.6364], ["Ga", 0.8283, 0.6645, 0.6334], ["Ga", 0.8257, 0.1684, 0.6374], ["N", 0.162, 0.6679, 0.62], ["N", 0.3283, 0.9997, 0.6212], ["N", 0.1582, 0.1655, 0.6217], ["N", 0.3291, 0.4983, 0.62], ["N", 0.4979, 0.8342, 0.6201], ["N", 0.4897, 0.3271, 0.6212], ["N", 0.6638, 0.6668, 0.6191], ["N", 0.8283, 0.002, 0.6219], ["N", 0.6621, 0.1672, 0.6203], ["N", 0.8279, 0.4947, 0.6228], ["N", 0.9975, 0.8327, 0.6208], ["N", 0.9957, 0.3344, 0.6228], ["Ga", 0.1654, 0.6669, 0.5763], ["Ga", 0.3328, 0.0002, 0.5769], ["Ga", 0.166, 0.1669, 0.5771], ["Ga", 0.3323, 0.4991, 0.5761], ["Ga", 0.5003, 0.834, 0.5761], ["Ga", 0.4987, 0.3317, 0.5768], ["Ga", 0.6665, 0.6671, 0.5756], ["Ga", 0.8331, 0.0011, 0.577], ["Ga", 0.6665, 0.1669, 0.5767], ["Ga", 0.8328, 0.4984, 0.5774], ["Ga", 0.0005, 0.8338, 0.5765], ["Ga", 0.9993, 0.3336, 0.5777], ["N", 0.0, 0.5, 0.562], ["N", 0.1667, 0.8333, 0.562], ["N", 0.0, 0.0, 0.562], ["N", 0.1667, 0.3333, 0.562], ["N", 0.3333, 0.6667, 0.562], ["N", 0.3333, 0.1667, 0.562], ["N", 0.5, 0.5, 0.562], ["N", 0.6667, 0.8333, 0.562], ["N", 0.5, 0.0, 0.562], ["N", 0.6667, 0.3333, 0.562], ["N", 0.8333, 0.6667, 0.562], ["N", 0.8333, 0.1667, 0.562], ["Ga", 0.0, 0.5, 0.5177], ["Ga", 0.1667, 0.8333, 0.5177], ["Ga", 0.0, 0.0, 0.5177], ["Ga", 0.1667, 0.3333, 0.5177], ["Ga", 0.3333, 0.6667, 0.5177], ["Ga", 0.3333, 0.1667, 0.5177], ["Ga", 0.5, 0.5, 0.5177], ["Ga", 0.6667, 0.8333, 0.5177], ["Ga", 0.5, 0.0, 0.5177], ["Ga", 0.6667, 0.3333, 0.5177], ["Ga", 0.8333, 0.6667, 0.5177], ["Ga", 0.8333, 0.1667, 0.5177], ["N", 0.1667, 0.6667, 0.5032], ["N", 0.3333, 1.0, 0.5032], ["N", 0.1667, 0.1667, 0.5032], ["N", 0.3333, 0.5, 0.5032], ["N", 0.5, 0.8333, 0.5032], ["N", 0.5, 0.3333, 0.5032], ["N", 0.6667, 0.6667, 0.5032], ["N", 0.8333, 1.0, 0.5032], ["N", 0.6667, 0.1667, 0.5032], ["N", 0.8333, 0.5, 0.5032], ["N", 0.0, 0.8333, 0.5032], ["N", 1.0, 0.3333, 0.5032], ["Ga", 0.1667, 0.6667, 0.4589], ["Ga", 0.3333, 1.0, 0.4589], ["Ga", 0.1667, 0.1667, 0.4589], ["Ga", 0.3333, 0.5, 0.4589], ["Ga", 0.5, 0.8333, 0.4589], ["Ga", 0.5, 0.3333, 0.4589], ["Ga", 0.6667, 0.6667, 0.4589], ["Ga", 0.8333, 1.0, 0.4589], ["Ga", 0.6667, 0.1667, 0.4589], ["Ga", 0.8333, 0.5, 0.4589], ["Ga", 0.0, 0.8333, 0.4589], ["Ga", 1.0, 0.3333, 0.4589], ["N", 0.0, 0.5, 0.4444], ["N", 0.1667, 0.8333, 0.4444], ["N", 0.0, 0.0, 0.4444], ["N", 0.1667, 0.3333, 0.4444], ["N", 0.3333, 0.6667, 0.4444], ["N", 0.3333, 0.1667, 0.4444], ["N", 0.5, 0.5, 0.4444], ["N", 0.6667, 0.8333, 0.4444], ["N", 0.5, 0.0, 0.4444], ["N", 0.6667, 0.3333, 0.4444], ["N", 0.8333, 0.6667, 0.4444], ["N", 0.8333, 0.1667, 0.4444], ["Ga", 0.0, 0.5, 0.4001], ["Ga", 0.1667, 0.8333, 0.4001], ["Ga", 0.0, 0.0, 0.4001], ["Ga", 0.1667, 0.3333, 0.4001], ["Ga", 0.3333, 0.6667, 0.4001], ["Ga", 0.3333, 0.1667, 0.4001], ["Ga", 0.5, 0.5, 0.4001], ["Ga", 0.6667, 0.8333, 0.4001], ["Ga", 0.5, 0.0, 0.4001], ["Ga", 0.6667, 0.3333, 0.4001], ["Ga", 0.8333, 0.6667, 0.4001], ["Ga", 0.8333, 0.1667, 0.4001], ["N", 0.1667, 0.6667, 0.3856], ["N", 0.3333, 1.0, 0.3856], ["N", 0.1667, 0.1667, 0.3856], ["N", 0.3333, 0.5, 0.3856], ["N", 0.5, 0.8333, 0.3856], ["N", 0.5, 0.3333, 0.3856], ["N", 0.6667, 0.6667, 0.3856], ["N", 0.8333, 1.0, 0.3856], ["N", 0.6667, 0.1667, 0.3856], ["N", 0.8333, 0.5, 0.3856], ["N", 0.0, 0.8333, 0.3856], ["N", 1.0, 0.3333, 0.3856], ["H", 0.3333, 1.0, 0.3625], ["H", 0.1667, 0.1667, 0.3625], ["H", 0.3333, 0.5, 0.3625], ["H", 0.5, 0.8333, 0.3625], ["H", 0.6667, 0.6667, 0.3625], ["H", 0.6667, 0.1667, 0.3625], ["H", 0.8333, 0.5, 0.3625], ["H", 0.0, 0.8333, 0.3625], ["H", 1.0, 0.3333, 0.3625], ["Ga", 0.9983, 0.5015, 0.9982], ["Ga", 0.1681, 0.8366, 0.0006], ["Ga", 0.9998, 0.0013, 0.0011], ["Ga", 0.1679, 0.3342, 0.9997], ["Ga", 0.3315, 0.6646, 0.9988], ["Ga", 0.3373, 0.1697, 0.002], ["Ga", 0.5016, 0.5032, 0.0008], ["Ga", 0.6655, 0.8314, 0.9994], ["Ga", 0.5019, 0.9964, 0.9992], ["Ga", 0.6661, 0.3304, 0.0012], ["Ga", 0.8297, 0.6639, 0.0023], ["Ga", 0.836, 0.1676, 0.9991], ["N", 0.1658, 0.668, 0.0135], ["N", 0.3391, 0.0025, 0.0147], ["N", 0.1676, 0.168, 0.0153], ["N", 0.3328, 0.4996, 0.0146], ["N", 0.4982, 0.8286, 0.0143], ["N", 0.5023, 0.3365, 0.0152], ["N", 0.6655, 0.6682, 0.0157], ["N", 0.8313, 0.9981, 0.0142], ["N", 0.6679, 0.1631, 0.0141], ["N", 0.8331, 0.4984, 0.0155], ["N", 0.998, 0.8329, 0.0147], ["N", 0.0015, 0.3363, 0.0139], ["Ga", 0.1665, 0.6664, 0.0581], ["Ga", 0.3347, 0.0003, 0.0588], ["Ga", 0.1667, 0.1674, 0.0591], ["Ga", 0.3332, 0.5001, 0.0585], ["Ga", 0.4995, 0.8323, 0.0583], ["Ga", 0.5007, 0.3342, 0.0591], ["Ga", 0.6663, 0.6671, 0.0592], ["Ga", 0.8325, 0.9995, 0.0585], ["Ga", 0.6669, 0.1657, 0.0584], ["Ga", 0.834, 0.4996, 0.059], ["Ga", 0.9998, 0.8334, 0.0589], ["Ga", 0.0003, 0.3341, 0.0581], ["N", 0.0, 0.5, 0.0733], ["N", 0.1667, 0.8333, 0.0733], ["N", 0.0, 0.0, 0.0733], ["N", 0.1667, 0.3333, 0.0733], ["N", 0.3333, 0.6667, 0.0733], ["N", 0.3333, 0.1667, 0.0733], ["N", 0.5, 0.5, 0.0733], ["N", 0.6667, 0.8333, 0.0733], ["N", 0.5, 0.0, 0.0733], ["N", 0.6667, 0.3333, 0.0733], ["N", 0.8333, 0.6667, 0.0733], ["N", 0.8333, 0.1667, 0.0733], ["Ga", 0.0, 0.5, 0.1176], ["Ga", 0.1667, 0.8333, 0.1176], ["Ga", 0.0, 0.0, 0.1176], ["Ga", 0.1667, 0.3333, 0.1176], ["Ga", 0.3333, 0.6667, 0.1176], ["Ga", 0.3333, 0.1667, 0.1176], ["Ga", 0.5, 0.5, 0.1176], ["Ga", 0.6667, 0.8333, 0.1176], ["Ga", 0.5, 0.0, 0.1176], ["Ga", 0.6667, 0.3333, 0.1176], ["Ga", 0.8333, 0.6667, 0.1176], ["Ga", 0.8333, 0.1667, 0.1176], ["N", 0.1667, 0.6667, 0.1321], ["N", 0.3333, 1.0, 0.1321], ["N", 0.1667, 0.1667, 0.1321], ["N", 0.3333, 0.5, 0.1321], ["N", 0.5, 0.8333, 0.1321], ["N", 0.5, 0.3333, 0.1321], ["N", 0.6667, 0.6667, 0.1321], ["N", 0.8333, 1.0, 0.1321], ["N", 0.6667, 0.1667, 0.1321], ["N", 0.8333, 0.5, 0.1321], ["N", 0.0, 0.8333, 0.1321], ["N", 1.0, 0.3333, 0.1321], ["Ga", 0.1667, 0.6667, 0.1764], ["Ga", 0.3333, 1.0, 0.1764], ["Ga", 0.1667, 0.1667, 0.1764], ["Ga", 0.3333, 0.5, 0.1764], ["Ga", 0.5, 0.8333, 0.1764], ["Ga", 0.5, 0.3333, 0.1764], ["Ga", 0.6667, 0.6667, 0.1764], ["Ga", 0.8333, 1.0, 0.1764], ["Ga", 0.6667, 0.1667, 0.1764], ["Ga", 0.8333, 0.5, 0.1764], ["Ga", 0.0, 0.8333, 0.1764], ["Ga", 1.0, 0.3333, 0.1764], ["N", 0.0, 0.5, 0.1909], ["N", 0.1667, 0.8333, 0.1909], ["N", 0.0, 0.0, 0.1909], ["N", 0.1667, 0.3333, 0.1909], ["N", 0.3333, 0.6667, 0.1909], ["N", 0.3333, 0.1667, 0.1909], ["N", 0.5, 0.5, 0.1909], ["N", 0.6667, 0.8333, 0.1909], ["N", 0.5, 0.0, 0.1909], ["N", 0.6667, 0.3333, 0.1909], ["N", 0.8333, 0.6667, 0.1909], ["N", 0.8333, 0.1667, 0.1909], ["Ga", 0.0, 0.5, 0.2352], ["Ga", 0.1667, 0.8333, 0.2352], ["Ga", 0.0, 0.0, 0.2352], ["Ga", 0.1667, 0.3333, 0.2352], ["Ga", 0.3333, 0.6667, 0.2352], ["Ga", 0.3333, 0.1667, 0.2352], ["Ga", 0.5, 0.5, 0.2352], ["Ga", 0.6667, 0.8333, 0.2352], ["Ga", 0.5, 0.0, 0.2352], ["Ga", 0.6667, 0.3333, 0.2352], ["Ga", 0.8333, 0.6667, 0.2352], ["Ga", 0.8333, 0.1667, 0.2352], ["N", 0.1667, 0.6667, 0.2497], ["N", 0.3333, 1.0, 0.2497], ["N", 0.1667, 0.1667, 0.2497], ["N", 0.3333, 0.5, 0.2497], ["N", 0.5, 0.8333, 0.2497], ["N", 0.5, 0.3333, 0.2497], ["N", 0.6667, 0.6667, 0.2497], ["N", 0.8333, 1.0, 0.2497], ["N", 0.6667, 0.1667, 0.2497], ["N", 0.8333, 0.5, 0.2497], ["N", 0.0, 0.8333, 0.2497], ["N", 1.0, 0.3333, 0.2497], ["H", 0.3333, 1.0, 0.2728], ["H", 0.1667, 0.1667, 0.2728], ["H", 0.3333, 0.5, 0.2728], ["H", 0.5, 0.8333, 0.2728], ["H", 0.6667, 0.6667, 0.2728], ["H", 0.6667, 0.1667, 0.2728], ["H", 0.8333, 0.5, 0.2728], ["H", 0.0, 0.8333, 0.2728], ["H", 1.0, 0.3333, 0.2728], ["O", 0.6679, 0.3242, 0.96], ["Ti", 0.4217, 0.0758, 0.827], ["Ti", 0.2572, 0.6286, 0.7576], ["O", 0.2712, 0.9666, 0.8576], ["Ti", 0.753, 0.9519, 0.798], ["O", 0.3332, 0.6739, 0.6737], ["Ti", 0.003, 0.1841, 0.9331], ["O", 0.5982, 0.4734, 0.7777], ["O", 0.9659, 0.9608, 0.6778], ["O", 0.1672, 0.6044, 0.9012], ["O", 0.9564, 0.0523, 0.8119], ["O", 0.8768, 0.6245, 0.7682], ["O", 0.6793, 0.031, 0.9056], ["Hf", 0.4814, 0.6579, 0.6998], ["Ti", 0.0723, 0.9508, 0.8165], ["O", 0.7219, 0.7721, 0.7911], ["O", 0.5963, 0.0161, 0.7313], ["O", 0.032, 0.3433, 0.91], ["Hf", 0.9427, 0.0853, 0.8594], ["O", 0.221, 0.9873, 0.7382], ["O", 0.6141, 0.4746, 0.9136], ["Ti", 0.9191, 0.3153, 0.8095], ["O", 0.3964, 0.4625, 0.7227], ["Hf", 0.3984, 0.351, 0.9282], ["O", 0.9301, 0.0539, 0.9029], ["O", 0.373, 0.7235, 0.7272], ["O", 0.6571, 0.8074, 0.6766], ["O", 0.0458, 0.552, 0.6785], ["O", 0.8313, 0.7164, 0.9091], ["Ti", 0.5617, 0.8861, 0.929], ["O", 0.6033, 0.1648, 0.8566], ["O", 0.2587, 0.7046, 0.7943], ["Ti", 0.8962, 0.5761, 0.8146], ["O", 0.4957, 0.4753, 0.8627], ["O", 0.3336, 0.4823, 0.9076], ["O", 0.5087, 0.5078, 0.6743], ["O", 0.7621, 0.1509, 0.7996], ["O", 0.2656, 0.1321, 0.6783], ["O", 0.1475, 0.1313, 0.8507], ["Hf", 0.9935, 0.4539, 0.8774], ["O", 0.5744, 0.7188, 0.9041], ["O", 0.1756, 0.8371, 0.6788], ["Hf", 0.802, 0.4797, 0.9374], ["O", 0.3049, 0.6342, 0.8511], ["O", 0.7564, 0.5202, 0.8406], ["O", 0.6932, 0.4956, 0.7211], ["O", 0.1762, 0.8918, 0.9614], ["O", 0.5163, 0.9623, 0.9587], ["O", 0.5685, 0.9056, 0.7894], ["Ti", 0.1874, 0.695, 0.6967], ["O", 0.4313, 0.862, 0.8964], ["Ti", 0.4601, 0.61, 0.8705], ["Ti", 0.6008, 0.0064, 0.8677], ["Ti", 0.6408, 0.1435, 0.6987], ["O", 0.815, 0.6743, 0.6748], ["Ti", 0.4303, 0.7487, 0.8125], ["O", 0.4957, 0.1305, 0.7851], ["O", 0.1737, 0.3421, 0.9571], ["O", 0.8085, 0.4139, 0.8935], ["O", 0.0385, 0.6849, 0.871], ["O", 0.7894, 0.6336, 0.9615], ["O", 0.9774, 0.5073, 0.9568], ["O", 0.1757, 0.353, 0.6782], ["Ti", 0.0295, 0.1312, 0.7706], ["O", 0.0359, 0.7701, 0.8092], ["O", 0.1341, 0.7015, 0.7393], ["O", 0.2593, 0.0246, 0.8032], ["Ti", 0.1321, 0.0184, 0.7039], ["Ti", 0.2038, 0.3479, 0.7171], ["O", 0.7055, 0.269, 0.7419], ["Ti", 0.9755, 0.7998, 0.8845], ["Hf", 0.263, 0.7739, 0.87], ["Ti", 0.5314, 0.3843, 0.7034], ["O", 0.506, 0.0141, 0.6759], ["O", 0.2348, 0.2183, 0.7741], ["Ti", 0.3319, 0.1361, 0.7637], ["O", 0.1375, 0.9424, 0.9028], ["O", 0.4243, 0.2263, 0.8433], ["Ti", 0.8117, 0.797, 0.6978], ["O", 0.0289, 0.0355, 0.9593], ["O", 0.2064, 0.1904, 0.9119], ["O", 0.1534, 0.4574, 0.7374], ["O", 0.7944, 0.1775, 0.6784], ["O", 0.4389, 0.9053, 0.8384], ["O", 0.0359, 0.2952, 0.7852], ["O", 0.6499, 0.7143, 0.7295], ["Ti", 0.7248, 0.4407, 0.7585], ["O", 0.736, 0.9889, 0.8458], ["O", 0.8392, 0.0308, 0.7616], ["Ti", 0.1748, 0.0298, 0.9415], ["Ti", 0.2074, 0.5045, 0.9306], ["O", 0.9996, 0.4999, 0.8312], ["Ti", 0.0361, 0.791, 0.7574], ["Ti", 0.5928, 0.6339, 0.7687], ["O", 0.5477, 0.7203, 0.8379], ["Ti", 0.635, 0.107, 0.766], ["O", 0.6613, 0.8121, 0.9566], ["O", 0.6047, 0.2959, 0.6782], ["O", 0.8232, 0.4057, 0.7917], ["O", 0.448, 0.2503, 0.7327], ["O", 0.4414, 0.2309, 0.899], ["O", 0.3113, 0.6419, 0.9573], ["Hf", 0.6033, 0.3736, 0.8698], ["O", 0.9513, 0.273, 0.8511], ["O", 0.9422, 0.8817, 0.8526], ["O", 0.5049, 0.5161, 0.9588], ["O", 0.9622, 0.8272, 0.7242], ["Ti", 0.6638, 0.6631, 0.9334], ["O", 0.4244, 0.6222, 0.7792], ["O", 0.8712, 0.163, 0.9586], ["Ti", 0.2688, 0.1209, 0.8766], ["O", 0.3359, 0.1882, 0.96], ["O", 0.0274, 0.9455, 0.7757], ["O", 0.0943, 0.1485, 0.7256]]}, "structure_after_r2scan": {"lattice_angstrom": [[9.567, 5.524, 0.0], [-9.567, 5.524, 0.0], [0.0, 0.0, 44.162]], "sites_fractional": [["Ga", 0.0033, 0.5036, 0.6378], ["Ga", 0.167, 0.8335, 0.6359], ["Ga", 0.9954, 0.997, 0.6355], ["Ga", 0.1669, 0.3352, 0.6363], ["Ga", 0.3323, 0.6663, 0.6324], ["Ga", 0.3249, 0.1611, 0.6367], ["Ga", 0.5008, 0.4994, 0.6326], ["Ga", 0.6651, 0.8319, 0.6346], ["Ga", 0.4987, 0.0002, 0.635], ["Ga", 0.6587, 0.3272, 0.6363], ["Ga", 0.8311, 0.6651, 0.6334], ["Ga", 0.8288, 0.1681, 0.637], ["N", 0.1654, 0.6679, 0.6201], ["N", 0.3312, 0.9999, 0.6211], ["N", 0.1611, 0.1653, 0.6215], ["N", 0.3324, 0.4986, 0.6199], ["N", 0.5008, 0.8345, 0.6202], ["N", 0.4929, 0.3272, 0.621], ["N", 0.6667, 0.6673, 0.619], ["N", 0.8313, 0.0017, 0.6218], ["N", 0.665, 0.1672, 0.6202], ["N", 0.8308, 0.4954, 0.6227], ["N", 0.0005, 0.8328, 0.6208], ["N", 0.9988, 0.3347, 0.6227], ["Ga", 0.1659, 0.6669, 0.5764], ["Ga", 0.3331, 0.0002, 0.5769], ["Ga", 0.1662, 0.1668, 0.5771], ["Ga", 0.3328, 0.4993, 0.5761], ["Ga", 0.5006, 0.8342, 0.5763], ["Ga", 0.4989, 0.3316, 0.5767], ["Ga", 0.6668, 0.6672, 0.5756], ["Ga", 0.8332, 0.0008, 0.5771], ["Ga", 0.6667, 0.1669, 0.5767], ["Ga", 0.8332, 0.4986, 0.5774], ["Ga", 0.0008, 0.8337, 0.5766], ["Ga", 0.9997, 0.3336, 0.5777], ["N", 0.0, 0.5, 0.562], ["N", 0.1667, 0.8333, 0.562], ["N", 0.0, 0.0, 0.562], ["N", 0.1667, 0.3333, 0.562], ["N", 0.3333, 0.6667, 0.562], ["N", 0.3333, 0.1667, 0.562], ["N", 0.5, 0.5, 0.562], ["N", 0.6667, 0.8333, 0.562], ["N", 0.5, 0.0, 0.562], ["N", 0.6667, 0.3333, 0.562], ["N", 0.8333, 0.6667, 0.562], ["N", 0.8333, 0.1667, 0.562], ["Ga", 0.0, 0.5, 0.5177], ["Ga", 0.1667, 0.8333, 0.5177], ["Ga", 0.0, 0.0, 0.5177], ["Ga", 0.1667, 0.3333, 0.5177], ["Ga", 0.3333, 0.6667, 0.5177], ["Ga", 0.3333, 0.1667, 0.5177], ["Ga", 0.5, 0.5, 0.5177], ["Ga", 0.6667, 0.8333, 0.5177], ["Ga", 0.5, 0.0, 0.5177], ["Ga", 0.6667, 0.3333, 0.5177], ["Ga", 0.8333, 0.6667, 0.5177], ["Ga", 0.8333, 0.1667, 0.5177], ["N", 0.1667, 0.6667, 0.5032], ["N", 0.3333, 1.0, 0.5032], ["N", 0.1667, 0.1667, 0.5032], ["N", 0.3333, 0.5, 0.5032], ["N", 0.5, 0.8333, 0.5032], ["N", 0.5, 0.3333, 0.5032], ["N", 0.6667, 0.6667, 0.5032], ["N", 0.8333, 1.0, 0.5032], ["N", 0.6667, 0.1667, 0.5032], ["N", 0.8333, 0.5, 0.5032], ["N", 0.0, 0.8333, 0.5032], ["N", 1.0, 0.3333, 0.5032], ["Ga", 0.1667, 0.6667, 0.4589], ["Ga", 0.3333, 1.0, 0.4589], ["Ga", 0.1667, 0.1667, 0.4589], ["Ga", 0.3333, 0.5, 0.4589], ["Ga", 0.5, 0.8333, 0.4589], ["Ga", 0.5, 0.3333, 0.4589], ["Ga", 0.6667, 0.6667, 0.4589], ["Ga", 0.8333, 1.0, 0.4589], ["Ga", 0.6667, 0.1667, 0.4589], ["Ga", 0.8333, 0.5, 0.4589], ["Ga", 0.0, 0.8333, 0.4589], ["Ga", 1.0, 0.3333, 0.4589], ["N", 0.0, 0.5, 0.4444], ["N", 0.1667, 0.8333, 0.4444], ["N", 0.0, 0.0, 0.4444], ["N", 0.1667, 0.3333, 0.4444], ["N", 0.3333, 0.6667, 0.4444], ["N", 0.3333, 0.1667, 0.4444], ["N", 0.5, 0.5, 0.4444], ["N", 0.6667, 0.8333, 0.4444], ["N", 0.5, 0.0, 0.4444], ["N", 0.6667, 0.3333, 0.4444], ["N", 0.8333, 0.6667, 0.4444], ["N", 0.8333, 0.1667, 0.4444], ["Ga", 0.0, 0.5, 0.4001], ["Ga", 0.1667, 0.8333, 0.4001], ["Ga", 0.0, 0.0, 0.4001], ["Ga", 0.1667, 0.3333, 0.4001], ["Ga", 0.3333, 0.6667, 0.4001], ["Ga", 0.3333, 0.1667, 0.4001], ["Ga", 0.5, 0.5, 0.4001], ["Ga", 0.6667, 0.8333, 0.4001], ["Ga", 0.5, 0.0, 0.4001], ["Ga", 0.6667, 0.3333, 0.4001], ["Ga", 0.8333, 0.6667, 0.4001], ["Ga", 0.8333, 0.1667, 0.4001], ["N", 0.1667, 0.6667, 0.3856], ["N", 0.3333, 1.0, 0.3856], ["N", 0.1667, 0.1667, 0.3856], ["N", 0.3333, 0.5, 0.3856], ["N", 0.5, 0.8333, 0.3856], ["N", 0.5, 0.3333, 0.3856], ["N", 0.6667, 0.6667, 0.3856], ["N", 0.8333, 1.0, 0.3856], ["N", 0.6667, 0.1667, 0.3856], ["N", 0.8333, 0.5, 0.3856], ["N", 0.0, 0.8333, 0.3856], ["N", 1.0, 0.3333, 0.3856], ["H", 0.3333, 1.0, 0.3625], ["H", 0.1667, 0.1667, 0.3625], ["H", 0.3333, 0.5, 0.3625], ["H", 0.5, 0.8333, 0.3625], ["H", 0.6667, 0.6667, 0.3625], ["H", 0.6667, 0.1667, 0.3625], ["H", 0.8333, 0.5, 0.3625], ["H", 0.0, 0.8333, 0.3625], ["H", 1.0, 0.3333, 0.3625], ["Ga", 0.0008, 0.5025, 0.9983], ["Ga", 0.17, 0.8372, 0.0003], ["Ga", 0.0023, 0.0024, 0.001], ["Ga", 0.1701, 0.3349, 0.9997], ["Ga", 0.3335, 0.665, 0.9984], ["Ga", 0.3392, 0.17, 0.0022], ["Ga", 0.5038, 0.5036, 0.0007], ["Ga", 0.6674, 0.8315, 0.9992], ["Ga", 0.504, 0.9968, 0.9986], ["Ga", 0.6684, 0.3321, 0.0005], ["Ga", 0.8318, 0.6646, 0.0025], ["Ga", 0.8378, 0.1682, 0.999], ["N", 0.1686, 0.6691, 0.0133], ["N", 0.3409, 0.0026, 0.0145], ["N", 0.1697, 0.1688, 0.0152], ["N", 0.3352, 0.5004, 0.0143], ["N", 0.5003, 0.8293, 0.014], ["N", 0.5043, 0.3371, 0.0151], ["N", 0.6673, 0.6687, 0.0156], ["N", 0.8335, 0.9989, 0.0139], ["N", 0.6694, 0.1644, 0.0136], ["N", 0.8353, 0.4993, 0.0154], ["N", 0.0005, 0.8342, 0.0145], ["N", 0.0034, 0.3367, 0.0137], ["Ga", 0.1668, 0.6666, 0.058], ["Ga", 0.335, 0.0002, 0.0587], ["Ga", 0.167, 0.1676, 0.0591], ["Ga", 0.3334, 0.5002, 0.0585], ["Ga", 0.4998, 0.8324, 0.0582], ["Ga", 0.501, 0.3344, 0.059], ["Ga", 0.6664, 0.6672, 0.0592], ["Ga", 0.8328, 0.9996, 0.0584], ["Ga", 0.667, 0.1659, 0.0582], ["Ga", 0.8339, 0.4996, 0.059], ["Ga", 0.0002, 0.8336, 0.0589], ["Ga", 0.0005, 0.3342, 0.0581], ["N", 0.0, 0.5, 0.0733], ["N", 0.1667, 0.8333, 0.0733], ["N", 0.0, 0.0, 0.0733], ["N", 0.1667, 0.3333, 0.0733], ["N", 0.3333, 0.6667, 0.0733], ["N", 0.3333, 0.1667, 0.0733], ["N", 0.5, 0.5, 0.0733], ["N", 0.6667, 0.8333, 0.0733], ["N", 0.5, 0.0, 0.0733], ["N", 0.6667, 0.3333, 0.0733], ["N", 0.8333, 0.6667, 0.0733], ["N", 0.8333, 0.1667, 0.0733], ["Ga", 0.0, 0.5, 0.1176], ["Ga", 0.1667, 0.8333, 0.1176], ["Ga", 0.0, 0.0, 0.1176], ["Ga", 0.1667, 0.3333, 0.1176], ["Ga", 0.3333, 0.6667, 0.1176], ["Ga", 0.3333, 0.1667, 0.1176], ["Ga", 0.5, 0.5, 0.1176], ["Ga", 0.6667, 0.8333, 0.1176], ["Ga", 0.5, 0.0, 0.1176], ["Ga", 0.6667, 0.3333, 0.1176], ["Ga", 0.8333, 0.6667, 0.1176], ["Ga", 0.8333, 0.1667, 0.1176], ["N", 0.1667, 0.6667, 0.1321], ["N", 0.3333, 1.0, 0.1321], ["N", 0.1667, 0.1667, 0.1321], ["N", 0.3333, 0.5, 0.1321], ["N", 0.5, 0.8333, 0.1321], ["N", 0.5, 0.3333, 0.1321], ["N", 0.6667, 0.6667, 0.1321], ["N", 0.8333, 1.0, 0.1321], ["N", 0.6667, 0.1667, 0.1321], ["N", 0.8333, 0.5, 0.1321], ["N", 0.0, 0.8333, 0.1321], ["N", 1.0, 0.3333, 0.1321], ["Ga", 0.1667, 0.6667, 0.1764], ["Ga", 0.3333, 1.0, 0.1764], ["Ga", 0.1667, 0.1667, 0.1764], ["Ga", 0.3333, 0.5, 0.1764], ["Ga", 0.5, 0.8333, 0.1764], ["Ga", 0.5, 0.3333, 0.1764], ["Ga", 0.6667, 0.6667, 0.1764], ["Ga", 0.8333, 1.0, 0.1764], ["Ga", 0.6667, 0.1667, 0.1764], ["Ga", 0.8333, 0.5, 0.1764], ["Ga", 0.0, 0.8333, 0.1764], ["Ga", 1.0, 0.3333, 0.1764], ["N", 0.0, 0.5, 0.1909], ["N", 0.1667, 0.8333, 0.1909], ["N", 0.0, 0.0, 0.1909], ["N", 0.1667, 0.3333, 0.1909], ["N", 0.3333, 0.6667, 0.1909], ["N", 0.3333, 0.1667, 0.1909], ["N", 0.5, 0.5, 0.1909], ["N", 0.6667, 0.8333, 0.1909], ["N", 0.5, 0.0, 0.1909], ["N", 0.6667, 0.3333, 0.1909], ["N", 0.8333, 0.6667, 0.1909], ["N", 0.8333, 0.1667, 0.1909], ["Ga", 0.0, 0.5, 0.2352], ["Ga", 0.1667, 0.8333, 0.2352], ["Ga", 0.0, 0.0, 0.2352], ["Ga", 0.1667, 0.3333, 0.2352], ["Ga", 0.3333, 0.6667, 0.2352], ["Ga", 0.3333, 0.1667, 0.2352], ["Ga", 0.5, 0.5, 0.2352], ["Ga", 0.6667, 0.8333, 0.2352], ["Ga", 0.5, 0.0, 0.2352], ["Ga", 0.6667, 0.3333, 0.2352], ["Ga", 0.8333, 0.6667, 0.2352], ["Ga", 0.8333, 0.1667, 0.2352], ["N", 0.1667, 0.6667, 0.2497], ["N", 0.3333, 1.0, 0.2497], ["N", 0.1667, 0.1667, 0.2497], ["N", 0.3333, 0.5, 0.2497], ["N", 0.5, 0.8333, 0.2497], ["N", 0.5, 0.3333, 0.2497], ["N", 0.6667, 0.6667, 0.2497], ["N", 0.8333, 1.0, 0.2497], ["N", 0.6667, 0.1667, 0.2497], ["N", 0.8333, 0.5, 0.2497], ["N", 0.0, 0.8333, 0.2497], ["N", 1.0, 0.3333, 0.2497], ["H", 0.3333, 1.0, 0.2728], ["H", 0.1667, 0.1667, 0.2728], ["H", 0.3333, 0.5, 0.2728], ["H", 0.5, 0.8333, 0.2728], ["H", 0.6667, 0.6667, 0.2728], ["H", 0.6667, 0.1667, 0.2728], ["H", 0.8333, 0.5, 0.2728], ["H", 0.0, 0.8333, 0.2728], ["H", 1.0, 0.3333, 0.2728], ["O", 0.6719, 0.334, 0.9594], ["Ti", 0.4338, 0.0717, 0.8272], ["Ti", 0.2697, 0.628, 0.7572], ["O", 0.2877, 0.9642, 0.8581], ["Ti", 0.7673, 0.948, 0.7977], ["O", 0.3405, 0.6718, 0.674], ["Ti", 0.0058, 0.1845, 0.934], ["O", 0.6113, 0.4691, 0.7774], ["O", 0.974, 0.9619, 0.6776], ["O", 0.182, 0.5993, 0.8994], ["O", 0.972, 0.0508, 0.8116], ["O", 0.888, 0.622, 0.7664], ["O", 0.6898, 0.0284, 0.9054], ["Hf", 0.4913, 0.6561, 0.6999], ["Ti", 0.0843, 0.9475, 0.8164], ["O", 0.739, 0.7694, 0.7904], ["O", 0.6079, 0.0129, 0.7307], ["O", 0.0415, 0.3437, 0.9103], ["Hf", 0.957, 0.0824, 0.8593], ["O", 0.232, 0.9852, 0.7377], ["O", 0.6232, 0.4755, 0.9131], ["Ti", 0.934, 0.3128, 0.8094], ["O", 0.4058, 0.4568, 0.7222], ["Hf", 0.4129, 0.3468, 0.9284], ["O", 0.9433, 0.0577, 0.9028], ["O", 0.3873, 0.7238, 0.7275], ["O", 0.664, 0.8072, 0.6766], ["O", 0.0522, 0.5497, 0.6784], ["O", 0.8435, 0.7051, 0.9091], ["Ti", 0.5694, 0.8865, 0.9293], ["O", 0.6174, 0.161, 0.8562], ["O", 0.2741, 0.7043, 0.7939], ["Ti", 0.9105, 0.5717, 0.8138], ["O", 0.5106, 0.4735, 0.8617], ["O", 0.3482, 0.479, 0.9077], ["O", 0.5168, 0.5069, 0.6739], ["O", 0.7776, 0.1499, 0.7988], ["O", 0.2733, 0.1308, 0.6781], ["O", 0.1605, 0.1242, 0.8502], ["Hf", 0.0025, 0.4503, 0.8773], ["O", 0.5911, 0.7196, 0.903], ["O", 0.1818, 0.8344, 0.6784], ["Hf", 0.8127, 0.4872, 0.9368], ["O", 0.324, 0.6325, 0.8498], ["O", 0.7689, 0.5111, 0.8393], ["O", 0.7017, 0.4911, 0.7206], ["O", 0.1783, 0.8878, 0.9606], ["O", 0.5218, 0.9647, 0.958], ["O", 0.5857, 0.9037, 0.7887], ["Ti", 0.1942, 0.6926, 0.6965], ["O", 0.4426, 0.8567, 0.8958], ["Ti", 0.4775, 0.6096, 0.8698], ["Ti", 0.6144, 0.0027, 0.8673], ["Ti", 0.6464, 0.1398, 0.6987], ["O", 0.8218, 0.6751, 0.6749], ["Ti", 0.4449, 0.7439, 0.8124], ["O", 0.5076, 0.1245, 0.785], ["O", 0.1765, 0.3391, 0.957], ["O", 0.8188, 0.4141, 0.8934], ["O", 0.0534, 0.6846, 0.8705], ["O", 0.7981, 0.64, 0.9615], ["O", 0.9829, 0.5102, 0.9569], ["O", 0.185, 0.3518, 0.6777], ["Ti", 0.0443, 0.1299, 0.7707], ["O", 0.047, 0.7657, 0.8079], ["O", 0.1467, 0.7005, 0.7389], ["O", 0.2712, 0.0193, 0.8032], ["Ti", 0.1405, 0.0169, 0.704], ["Ti", 0.2136, 0.3461, 0.7165], ["O", 0.715, 0.2645, 0.7416], ["Ti", 0.9866, 0.7953, 0.8842], ["Hf", 0.2775, 0.7696, 0.8691], ["Ti", 0.5382, 0.3808, 0.7033], ["O", 0.5088, 0.0124, 0.676], ["O", 0.2482, 0.2142, 0.7735], ["Ti", 0.3447, 0.1311, 0.7636], ["O", 0.1452, 0.9427, 0.9023], ["O", 0.4391, 0.2245, 0.8428], ["Ti", 0.822, 0.7989, 0.698], ["O", 0.0339, 0.0372, 0.9591], ["O", 0.2221, 0.1904, 0.9111], ["O", 0.1655, 0.4571, 0.7368], ["O", 0.7989, 0.1743, 0.678], ["O", 0.4539, 0.9019, 0.8376], ["O", 0.0507, 0.2931, 0.7849], ["O", 0.6598, 0.7108, 0.7291], ["Ti", 0.7369, 0.437, 0.7575], ["O", 0.7516, 0.9871, 0.8455], ["O", 0.8545, 0.0271, 0.7612], ["Ti", 0.1785, 0.0278, 0.9414], ["Ti", 0.2214, 0.5021, 0.9298], ["O", 0.0141, 0.4975, 0.8311], ["Ti", 0.0469, 0.7884, 0.7572], ["Ti", 0.6075, 0.6309, 0.7686], ["O", 0.5671, 0.7198, 0.8372], ["Ti", 0.6474, 0.1024, 0.7659], ["O", 0.6633, 0.8098, 0.9565], ["O", 0.6119, 0.2946, 0.6777], ["O", 0.8455, 0.4068, 0.79], ["O", 0.4588, 0.245, 0.7322], ["O", 0.4567, 0.2283, 0.8988], ["O", 0.3195, 0.6401, 0.9568], ["Hf", 0.6165, 0.3708, 0.8697], ["O", 0.9643, 0.2698, 0.851], ["O", 0.9523, 0.8768, 0.8521], ["O", 0.5133, 0.5149, 0.9586], ["O", 0.9737, 0.8282, 0.7236], ["Ti", 0.6709, 0.6608, 0.9335], ["O", 0.4393, 0.6199, 0.7788], ["O", 0.8708, 0.1626, 0.9583], ["Ti", 0.2822, 0.1185, 0.8769], ["O", 0.3406, 0.1843, 0.9601], ["O", 0.0401, 0.9427, 0.7756], ["O", 0.1054, 0.1476, 0.7253]]}, "definitions": "The barrier for holes is the channel's valence edge less the insulator's, and that for electrons is the insulator's conduction edge less the channel's. By our own rule, the glass's valence edge passes over one filled level for every 20 anions, which in oxides usually puts it 0.2 to 0.7 eV under the highest, and with nitrogen can put it further. Its conduction edge passes over up to as many empty levels that are spread over fewer than ten atoms.", "run_times": ["r²SCAN and HSE06 on the channel's crystal (4 atoms): 11 s on 16 vCPUs (Intel Xeon).", "melt, quench and vibrations of the glass with PET-MAD, 6 runs (105 atoms): 1,801 to 2,863 s each on 4 vCPUs (AMD EPYC).", "r²SCAN relaxation of the glass in the DFT code, 6 runs (105 atoms): 238 to 705 s each on 16 vCPUs (AMD EPYC, Intel Xeon).", "levels of the glass in the DFT code, once with HSE06 and twice with dielectric-dependent PBE0, 6 runs (105 atoms): 349 to 1,155 s each on 16 vCPUs (AMD EPYC, Intel Xeon).", "melt and quench of the insulator on the channel with PET-MAD, 10 runs (282 atoms): 697 to 2,134 s each on 16 vCPUs (AMD EPYC, Intel Xeon).", "r²SCAN relaxation of the stack in the DFT code, 10 runs (372 atoms): 369 to 894 s each on 16 vCPUs (AMD EPYC)."]}